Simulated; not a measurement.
{"series": "Exchange of hydroxide, oxide or water for Cl⁻, and a proton, to give Hf(IV) with 2 × chloride, at a net charge of q", "what_changes": "the net charge q, by protons", "about": "These values are gathered from the members' own records, and the series may have further members that aren't given here. A pair of members is compared in the methods that have both. The methods disagree on it if two put it in opposite orders, each by more than any stated margin, and it's otherwise too close to tell if one is within that margin. Signs are counted likewise. A percentage is null where the mean size is within the margin. Agreement between methods doesn't show that they're right.", "quantities": [{"quantity": "log₁₀ K of exchange, with 12 outer waters", "methods_and_checks": ["Single points in def2-TZVPD and SMD water, with any CCSD(T) in a local approximation (DLPNO) and near its basis limit, on B3LYP-D4's structures and vibrations of the lowest forms that a learned potential proposed, at 25 °C. Any CCSD(T) has ωB97M-V's outer waters. All methods share their arrangements, which scatter by about 6 kJ/mol a solute, so small differences between members may be chance. We found too few measured constants of this sort to check it. As a rough guide, this is the check of our binding constants. Against 553 binding constants that were measured, or follow from measured constants, ωB97M-V's values with 12 outer waters were 2.5 powers of ten off on average (50% of their mean size), with a mean error of +1.8."], "members": [{"member": "q = +2", "note": "[HfCl(OH)(H₂O)₆]²⁺ + Cl⁻ + H⁺ ⇌ [HfCl₂(H₂O)₅]²⁺ + 2 H₂O.", "ωB97M-V": -1.1, "PBE0-D3(BJ)": 1.0, "r²SCAN-D4": -1.7, "CCSD(T)": 1.3}, {"member": "q = 0", "note": "[HfCl(OH)₃(H₂O)₂] + Cl⁻ + H⁺ ⇌ [HfCl₂(OH)₂(H₂O)₂] + H₂O.", "ωB97M-V": -0.4, "PBE0-D3(BJ)": -1.1, "r²SCAN-D4": -2.4, "CCSD(T)": 0.9}, {"member": "q = −2", "note": "[HfCl(OH)₅]²⁻ + Cl⁻ + H⁺ ⇌ [HfCl₂(OH)₄]²⁻ + H₂O.", "ωB97M-V": 2.4, "PBE0-D3(BJ)": 1.6, "r²SCAN-D4": 0.1, "CCSD(T)": 3.8}], "agreement": {"margin": 0.5, "all methods": {"on_each_member's_sign": {"agree": 0, "disagree": 2, "too_close_to_tell": 1}, "on_each_pair's_order": {"agree": 2, "disagree": 1}}, "PBE0-D3(BJ) against ωB97M-V": {"on_each_member's_sign": {"agree": 1, "disagree": 1, "too_close_to_tell": 1}, "on_each_pair's_order": {"agree": 2, "disagree": 1}, "mean_difference": 0.2, "mean_absolute_difference_as_percent_of_the_mean_size": 92.3, "mean_absolute_difference_in_changes_between_members_as_percent_of_their_mean_size": 82.9}, "r²SCAN-D4 against ωB97M-V": {"on_each_member's_sign": {"agree": 1, "disagree": 0, "too_close_to_tell": 2}, "on_each_pair's_order": {"agree": 2, "disagree": 1}, "mean_difference": -1.63, "mean_absolute_difference_as_percent_of_the_mean_size": 125.6, "mean_absolute_difference_in_changes_between_members_as_percent_of_their_mean_size": 48.6}, "CCSD(T) against ωB97M-V": {"on_each_member's_sign": {"agree": 1, "disagree": 1, "too_close_to_tell": 1}, "on_each_pair's_order": {"agree": 2, "disagree": 0, "too_close_to_tell": 1}, "mean_difference": 1.7, "mean_absolute_difference_as_percent_of_the_mean_size": 130.8, "mean_absolute_difference_in_changes_between_members_as_percent_of_their_mean_size": 31.4}}}, {"quantity": "log₁₀ K of exchange, with no outer waters", "methods_and_checks": ["Single points in def2-TZVPD and SMD water, with any CCSD(T) in a local approximation (DLPNO) and near its basis limit, on B3LYP-D4's structures and vibrations of the lowest forms that a learned potential proposed, at 25 °C. Each species' form was chosen by ωB97M-V, allowing for outer waters, and so needn't be its lowest without them, or in another method. We found too few measured constants of this sort to check it. As a rough guide, this is the check of our binding constants. Against 553 binding constants that were measured, or follow from measured constants, ωB97M-V's values with no outer waters were 9.3 powers of ten off on average (185% of their mean size), with a mean error of +9.3."], "members": [{"member": "q = +2", "note": "[HfCl(OH)(H₂O)₆]²⁺ + Cl⁻ + H⁺ ⇌ [HfCl₂(H₂O)₅]²⁺ + 2 H₂O.", "ωB97M-V": -0.1, "PBE0-D3(BJ)": 4.4, "r²SCAN-D4": 1.7, "LC-ωPBE-D3(BJ)": 4.6, "CCSD(T)": 4.0}, {"member": "q = 0", "note": "[HfCl(OH)₃(H₂O)₂] + Cl⁻ + H⁺ ⇌ [HfCl₂(OH)₂(H₂O)₂] + H₂O.", "ωB97M-V": 6.1, "PBE0-D3(BJ)": 9.5, "r²SCAN-D4": 8.1, "LC-ωPBE-D3(BJ)": 9.6, "CCSD(T)": 9.1}, {"member": "q = −2", "note": "[HfCl(OH)₅]²⁻ + Cl⁻ + H⁺ ⇌ [HfCl₂(OH)₄]²⁻ + H₂O.", "ωB97M-V": 11.6, "PBE0-D3(BJ)": 15.0, "r²SCAN-D4": 13.7, "LC-ωPBE-D3(BJ)": 15.0, "CCSD(T)": 14.6}], "agreement": {"margin": 0.5, "all methods": {"on_each_member's_sign": {"agree": 2, "disagree": 0, "too_close_to_tell": 1}, "on_each_pair's_order": {"agree": 3, "disagree": 0}}, "PBE0-D3(BJ) against ωB97M-V": {"on_each_member's_sign": {"agree": 2, "disagree": 0, "too_close_to_tell": 1}, "on_each_pair's_order": {"agree": 3, "disagree": 0}, "mean_difference": 3.77, "mean_absolute_difference_as_percent_of_the_mean_size": 63.5, "mean_absolute_difference_in_changes_between_members_as_percent_of_their_mean_size": 9.4}, "r²SCAN-D4 against ωB97M-V": {"on_each_member's_sign": {"agree": 2, "disagree": 0, "too_close_to_tell": 1}, "on_each_pair's_order": {"agree": 3, "disagree": 0}, "mean_difference": 1.97, "mean_absolute_difference_as_percent_of_the_mean_size": 33.1, "mean_absolute_difference_in_changes_between_members_as_percent_of_their_mean_size": 2.6}, "LC-ωPBE-D3(BJ) against ωB97M-V": {"on_each_member's_sign": {"agree": 2, "disagree": 0, "too_close_to_tell": 1}, "on_each_pair's_order": {"agree": 3, "disagree": 0}, "mean_difference": 3.87, "mean_absolute_difference_as_percent_of_the_mean_size": 65.2, "mean_absolute_difference_in_changes_between_members_as_percent_of_their_mean_size": 11.1}, "CCSD(T) against ωB97M-V": {"on_each_member's_sign": {"agree": 2, "disagree": 0, "too_close_to_tell": 1}, "on_each_pair's_order": {"agree": 3, "disagree": 0}, "mean_difference": 3.37, "mean_absolute_difference_as_percent_of_the_mean_size": 56.7, "mean_absolute_difference_in_changes_between_members_as_percent_of_their_mean_size": 9.4}}}, {"quantity": "the product's shortest bond from the centre to that ligand, in Å", "methods_and_checks": ["B3LYP-D4 in C-PCM water, with no outer waters. Each species' form was chosen by ωB97M-V, allowing for outer waters, and so needn't be its lowest without them, or in another method."], "members": [{"member": "q = +2", "note": "In [HfCl₂(H₂O)₅]²⁺.", "B3LYP-D4": 2.417}, {"member": "q = 0", "note": "In [HfCl₂(OH)₂(H₂O)₂].", "B3LYP-D4": 2.498}, {"member": "q = −2", "note": "In [HfCl₂(OH)₄]²⁻.", "B3LYP-D4": 2.653}]}]}